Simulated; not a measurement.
{"formula": "Mn3WO6", "space_group": "R-3", "property": "electronic permittivity and Born charges", "method": {"name": "HSE06 perturbation theory, with the ions held, on the structure from r²SCAN+U (U = 1.7 eV on Mn and 3 eV on W), in its magnetic order and averaged over that order's domains", "program": "dft", "known_error": "In our tests of HSE06 on 15 magnetic insulators, beside four in which it gave no value or didn't finish, the electronic permittivity was typically 6% from the measured one, and no crystal's mean error was much over 10%, except in two compounds of Eu, whose values were 20 and 51% too high."}, "notes": ["The indices and the reflectance, at normal incidence, hold well below the gap and above the vibrations, and the polarisability is by Clausius and Mossotti's relation. A single permittivity is a mean over directions, and the single index and the reflectance follow from the mean electronic permittivity. The principal indices are listed lowest first, and the birefringence is their spread.", "Tensors have x along a and y in the plane of a and b, and a Born tensor is that of the atom at its site's listed position, with a row for each direction of the field. An element's sites are numbered in the structure's order.", "The structure's stability wasn't tested in HSE06.", "The values leave out spin–orbit coupling.", "The remaining notes are on the crystal's structure and ground state.", "In our tests on oxides of divalent Mn or Ni, the gap in r²SCAN with a U was mostly too narrow, by up to 1.8 eV.", "r²SCAN+U can choose the wrong magnetic order, or give one to a crystal that really has none."], "caution": "Some of these results are doubtful; see the notes after them.", "structure": {"cell": {"a": 8.89, "c": 10.475}, "sites": [["Mn", "18f", 0.039, 0.2684, 0.2103], ["W", "3a", 0, 0, 0], ["W", "3b", 0, 0, 0.5], ["O", "18f", 0.0194, 0.1817, 0.8893], ["O", "18f", 0.0257, 0.1929, 0.3996]], "relaxed_in": "r²SCAN+U (U = 1.7 eV on Mn and 3 eV on W)", "starting_structure": "a measured one from the Crystallography Open Database"}, "values": {"electronic_permittivity": 4.75, "refractive_index": 2.18, "principal_refractive_indices": [2.166, 2.187, 2.187], "birefringence": 0.021, "reflectance_below_the_gap": 0.138, "electronic_polarisability_Å3_per_formula_unit": 15.8, "electronic_permittivity_tensor": [[4.78, 0, 0], [0, 4.78, 0], [0, 0, 4.69]], "born_charges_e": [{"site": "Mn", "mean": 2.52, "tensor": [[2.36, -0.08, -0.06], [0, 2.78, -0.11], [-0.35, 0.09, 2.41]]}, {"site": "W1", "mean": 7.98, "tensor": [[7.7, -0.16, 0], [0.16, 7.7, 0], [0, 0, 8.53]]}, {"site": "W2", "mean": 7.96, "tensor": [[8.42, 0.24, 0], [-0.24, 8.42, 0], [0, 0, 7.03]]}, {"site": "O1", "mean": -2.57, "tensor": [[-2.17, 0.64, -0.66], [0.59, -3.17, 1.18], [-0.46, 1.02, -2.37]]}, {"site": "O2", "mean": -2.6, "tensor": [[-1.87, 0.56, -0.44], [0.56, -3.31, 1.0], [-0.32, 1.15, -2.63]]}]}, "ground_state": {"method": "r²SCAN+U", "program": "dft", "energy_above_hull_meV_per_atom": 14, "magnetic_order": "ferrimagnetic", "kind_of_order_is_decided_in_this_method": false}, "notes_on_the_results": {"notes": ["The field's k-mesh was a little too coarse. So HSE06's response is corrected by half of the change that PBEsol+U shows from that mesh to a converged one, since HSE06's electronic permittivity changed by about that share in our tests. Uncorrected, the mean electronic permittivity is 4.69.", "The remaining notes are on the crystal's structure and ground state.", "The magnetic order is undecided, since the lowest states are too close to rank with confidence.", "The gap depends on the order: in r²SCAN+U and on the same k-points, another state, with opposed spins and no net moment, has a gap that is 0.32 eV wider."]}, "run_times": {"this_property": ["HSE06 single point (20 atoms, 16 k-points, spin-polarised): 39 s on 16 vCPUs (AMD EPYC).", "HSE06 DFPT permittivity and Born charges with their ground state (20 atoms, 16 k-points, spin-polarised): 23 min on 16 vCPUs (AMD EPYC).", "PBEsol+U single point (20 atoms, 36 k-points, spin-polarised): 20 s on 4 vCPUs (AMD EPYC).", "PBEsol+U single point (20 atoms, 168 k-points, spin-polarised): 24 s on 16 vCPUs (AMD EPYC).", "PBEsol+U single point with band energies, 3 runs (20 atoms, 168 k-points, spin-polarised): from 24 s (bands at 15 k-points) to 39 s (bands at 177 k-points) on 16 vCPUs (AMD EPYC), summing to 95 s.", "PBEsol+U DFPT permittivity and Born charges with their ground state (20 atoms, 16 k-points, spin-polarised): 77 s on 16 vCPUs (AMD EPYC).", "PBEsol+U DFPT permittivity and Born charges with their ground state (20 atoms, 72 k-points, 288-point k-mesh for the field's response in a reduced basis, spin-polarised): 5.6 min on 32 vCPUs (AMD EPYC).", "Together these used 10 vCPU-hours."]}}